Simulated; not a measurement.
{"formula": "Ba2FeReO6", "space_group": "I4/mmm", "property": "phonon spectrum", "method": {"name": "harmonic phonons by finite displacements in r²SCAN+U", "program": "Our DFT code for the forces and phonopy 4.13 for the interpolation, with our own scripts for the force constants and sums", "known_error": "In our tests of r²SCAN, 11 of 136 crystals with a measured structure had an imaginary mode, and in 7 crystals whose lowest mode was at 20i to 73i cm⁻¹, VASP's lay within 9 cm⁻¹ of it."}, "notes": ["The force constants are from frozen waves at 4 distinct wavevectors, on a superlattice that is at least 11 Å across.", "The electrons are smeared by 0.15 eV, which weakens any anomaly that comes from the Fermi surface.", "The zone's boundary is listed only where a wave doubles the cell.", "The forces are those of its calculated ferrimagnetic order at 0 K.", "r²SCAN can invent an imaginary mode in a magnetic metal: in our test it gave a stable ferromagnet (hcp Co) a large one, in two programs.", "The k-points can move a metal's low modes far: in our tests a denser mesh raised one by half in one metal, and made a large imaginary one real in another.", "The dispersion's lines are in the reciprocal axes of the conventional cell, and run from Γ up to the wave that doubles the primitive cell. A point with * is interpolated, which is least sure for the lowest branches, and can make a real mode imaginary.", "A negative frequency is an imaginary one.", "Wavevectors q are in the reciprocal axes of the conventional cell.", "The values leave out spin–orbit coupling.", "The remaining notes are on the crystal's structure and ground state.", "A non-collinear magnetic order, of which none was calculated, may be lower.", "The magnetic orders were compared without spin–orbit coupling, which is strong on Re, and can change which is lowest.", "r²SCAN+U can choose the wrong magnetic order, or give one to a crystal that really has none.", "With a U, an order of the d orbitals can distort a crystal far more than it really does."], "caution": "Some of these results are doubtful; see the notes after them.", "values": {"has_imaginary_modes": null, "most_imaginary_frequency_cm-1": null, "most_imaginary_at": null, "highest_frequency_cm-1": null, "optical_frequencies_at_gamma_cm-1": null, "frequencies_at_zone_boundary_cm-1": null, "dispersion_cm-1": null, "density_of_states": null, "mean_frequency_cm-1": null, "zero_point_energy_meV_per_atom": null, "vibrational_entropy_J_per_K_mol_atoms": null, "isochoric_heat_capacity_J_per_K_mol_atoms": null}, "structure": {"cell": {"a": 5.789, "c": 8}, "sites": [["Ba", "4d", 0, 0.5, 0.25], ["Fe", "2a", 0, 0, 0], ["Re", "2b", 0, 0, 0.5], ["O", "4e", 0, 0, 0.2563], ["O", "8h", 0.2664, 0.2664, 0]], "relaxed_in": "r²SCAN+U (U = 2.5 eV on Fe)", "starting_structure": "a calculated one from the Materials Project"}, "ground_state": {"method": "r²SCAN+U", "program": "our DFT code", "energy_above_hull_meV_per_atom": 0, "magnetic_order": "ferrimagnetic"}, "notes_on_the_results": {"notes": ["The imaginary modes weren't calculated again with more k-points, although too few can make one where the bands are steep.", "There are imaginary modes at 1 of the 4 wavevectors that were calculated. The lowest calculated mode is 681i cm⁻¹ at the zone-boundary point q = (0, 0, 1). It has 100% of its kinetic energy on O, and moves the atoms mostly perpendicular to c. O moves furthest. So the crystal, as calculated, would distort at 0 K.", "The sums over the modes don't count as values, since they need every mode to be real. With every imaginary mode, which is 1.9% of all, taken as a real one of the same size, the sums over the zone give a mean frequency of 285 cm⁻¹, a zero-point energy of 53.1 meV per atom, and at 298 K an entropy of 24.6 and a heat capacity of 20.7 J/(K·mol of atoms).", "With a Hubbard U, so large an imaginary mode probably means that the electrons' calculated state is itself unstable, or nearly so, to an order of charges or orbitals that its cell or symmetry leaves out. It then doesn't show that the real crystal distorts. So none of its frequencies counts as a value.", "It's calculated as a metal, without LO–TO splitting, so if the real crystal has a gap, the top of each band of modes may be too low.", "Its d or f orbitals are ordered, and how its modes split depends on which of their states the search found.", "The remaining notes are on the crystal's structure and ground state.", "The crystal's relaxation began in space group Fm-3m with 10 atoms in the primitive cell, and didn't keep that symmetry.", "The crystal comes out as a metal with its U, which suits insulators: a U favours moments, and an order of charges or orbitals that would open a gap can be missed.", "Spin–orbit coupling takes the ground state's density of states at the Fermi level from 0.28 to 0.20 per eV per atom."]}, "run_times": {"this_property": ["Our DFT code, r²SCAN+U single point, 31 runs (spin-polarised): from 16 s (10 atoms, 864 k-points) to 7.5 min (20 atoms, 432 k-points) on 16 vCPUs, summing to 1.8 h.", "phonopy, phonon spectrum and thermal properties from given force constants (10 atoms): 2 s on 4 vCPUs (AMD EPYC).", "phonopy, phonon density of states from given force constants (10 atoms): 1 s on 4 vCPUs (AMD EPYC).", "phonopy, phonon dispersion from given force constants (10 atoms): 1 s on 4 vCPUs (AMD EPYC).", "Together these used 28 vCPU-hours."]}}